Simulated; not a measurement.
{"formula": "SrZr4(PO4)6", "space_group": "R-3", "property": "effective masses", "method": {"name": "r²SCAN without spin–orbit coupling or phonons, as the bare bands' conductivity masses, averaged over each edge's carriers at 300 K", "program": "The DFT code and BoltzTraP2 26.3.1"}, "notes": ["A carrier's mass is the harmonic mean over directions.", "The distance to the next band is the least at one k-point, among the states within 0.1 eV of the edge.", "Coordinates of k are in the reciprocal axes of the conventional cell.", "The remaining notes are on the crystal's structure and ground state.", "The gap in r²SCAN is typically 20 to 30% too narrow, by our tests."], "caution": "Some of these results are doubtful; see the notes after them.", "structure": {"cell": {"a": 8.738, "c": 23.458}, "sites": [["Sr", "3a", 0, 0, 0], ["Zr", "6c", 0, 0, 0.1496], ["Zr", "6c", 0, 0, 0.3559], ["P", "18f", 0.0083, 0.2907, 0.7476], ["O", "18f", 0.0025, 0.1822, 0.0881], ["O", "18f", 0.0035, 0.8086, 0.1972], ["O", "18f", 0.0568, 0.2201, 0.4029], ["O", "18f", 0.0652, 0.2187, 0.6975]], "relaxed_in": "r²SCAN", "starting_structure": "a calculated one from the Materials Project"}, "values": {"electron_mass_mₑ": 14, "electron_masses_by_direction_mₑ": {"in the ab plane": 34, "along c": 6.2}, "electron_density_of_states_mass_mₑ": 14, "effective_density_of_conduction_states_at_300_K_per_cm3": 1.3e+21, "conduction_bottom_at": "near k = (0, 0, 0.99)", "distance_to_the_next_conduction_band_eV": 0.03, "hole_mass_mₑ": 21, "hole_masses_by_direction_mₑ": {"in the ab plane": 24, "along c": 18}, "hole_density_of_states_mass_mₑ": 20, "effective_density_of_valence_states_at_300_K_per_cm3": 2.2e+21, "valence_top_at": "zone-boundary point k = (0, 0.5, 1)", "distance_to_the_next_valence_band_eV": 0.0}, "ground_state": {"method": "r²SCAN", "program": "dft", "energy_above_hull_meV_per_atom": 0, "magnetic_order": "none"}, "notes_on_the_results": {"notes": ["The conduction band comes within 0.02 eV of its bottom at the zone-boundary point k = (0, 0.5, 1) too."], "on_the_method": {"known_error": "We have no test on bands as narrow as its electrons' and holes', whose masses depend strongly on the functional, and whose real carriers often hop as small polarons."}}, "run_times": {"this_property": ["r²SCAN single point with band energies, 5 runs (35 atoms, 25 k-points): from 9 s (bands at 19 k-points) to 83 s (bands at 320 k-points) on 16 vCPUs, summing to 3.6 min.", "r²SCAN single point with band energies (35 atoms, 25 k-points, bands at 1 k-point): 15 s on 4 vCPUs (Intel Xeon).", "BoltzTraP2, band interpolation and Boltzmann transport (35 atoms, 18 bands, 182 irreducible k-points): 6 s on 4 vCPUs (AMD EPYC).", "Together these used 60 vCPU-minutes."]}}